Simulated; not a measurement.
{"formula": "Fr2RbScBr6", "space_group": "Fm-3m", "property": "band gap", "method": {"name": "HSE06, without phonons or spin–orbit coupling, but for the values that name the coupling", "program": "dft"}, "notes": ["The change that spin–orbit coupling makes to the gap is from HSE06 made self-consistent with it.", "The remaining notes are on the crystal's structure and ground state.", "Nearly all the compounds of Fr from which the hull is built are copies of like elements' compounds, so a missing competing phase is likelier than usual."], "structure": {"cell": {"a": 11.619}, "sites": [["Fr", "8c", 0.25, 0.25, 0.25], ["Rb", "4a", 0, 0, 0], ["Sc", "4b", 0.5, 0.5, 0.5], ["Br", "24e", 0.2734, 0, 0]], "relaxed_in": "r²SCAN+rVV10", "starting_structure": "a guess, made by putting other elements into another crystal's structure, with its cell estimated from like compounds, by learned potentials and a fit to DFT's volumes"}, "values": {"band_gap_eV": 4.75, "gap_type": "indirect, but nearly direct", "valence_top_at": "Γ", "conduction_bottom_at": "X", "least_direct_gap_eV": 4.76, "least_direct_gap_at": "X", "band_gap_with_spin_orbit_eV": 4.65, "gap_type_with_spin_orbit": "indirect", "least_direct_gap_with_spin_orbit_eV": 4.69}, "ground_state": {"method": "r²SCAN+rVV10", "program": "dft", "energy_above_hull_meV_per_atom": 24, "band_gap_eV": 3.76, "band_gap_with_spin_orbit_eV": 3.66, "magnetic_order": "none"}, "notes_on_the_results": {"on_the_method": {"known_error": "In our tests on ten ionic halides to which it gave 4 to 6 eV, HSE06 was 1.1 to 2.6 eV narrower than the measured band gap."}}, "run_times": {"this_property": ["HSE06 single point with band energies (10 atoms, 16 k-points, bands at 2 k-points): 6 s on 16 vCPUs (AMD EPYC).", "HSE06 single point (10 atoms, 2×2×2 k-mesh): 5 s on 16 vCPUs (Intel Xeon).", "HSE06+SOC single point (10 atoms, 2×2×2 k-mesh): 61 s on 32 vCPUs (Intel Xeon).", "Together these used 35 vCPU-minutes."]}}